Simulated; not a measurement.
{"formula": "SrScO(BO3)", "space_group": "Pnma", "property": "large polarons", "method": {"name": "r²SCAN, by Fröhlich's model and Feynman's solution of it, from the band masses, the Born charges and the vibrations at Γ", "program": "dft", "known_error": "In our tests on six simple semiconductors and halides, the electrons' coupling lay within 20% of the value that follows from measurements in five (listed by Devreese, arXiv:cond-mat/0004497) and was half of it in CuCl (whose measured phonon we took from memory), and holes, edges of d or f bands and compounds of Pb, Bi or Po weren't tested."}, "notes": ["Masses are in electron masses, at the polar phonons' energy from each band edge, and α is the Fröhlich coupling. The model leaves out short-range forces, which can trap a carrier whatever its α.", "The remaining notes are on the crystal's structure and ground state.", "The gap in r²SCAN is typically 20 to 30% too narrow, by our tests."], "caution": "Some of these results are doubtful; see the notes after them.", "structure": {"cell": {"a": 10.746, "b": 3.389, "c": 9.623}, "sites": [["Sr", "4c", 0.0913, 0.25, 0.1544], ["Sc", "4c", 0.11, 0.25, 0.5596], ["B", "4c", 0.1954, 0.25, 0.8595], ["O", "4c", -0.007, 0.25, 0.3878], ["O", "4c", 0.0704, 0.25, 0.8845], ["O", "4c", 0.2435, 0.25, 0.7264], ["O", "4c", 0.2759, 0.25, 0.9734]], "relaxed_in": "r²SCAN", "starting_structure": "a guess, made by putting other elements into a known structure and scaling its cell"}, "values": {"electron_frohlich_coupling": 5.24, "electron_polaron_binding_meV": 391, "electron_polaron_mass_m_e": null, "hole_frohlich_coupling": 5.15, "hole_polaron_binding_meV": 371, "hole_polaron_mass_m_e": null, "mean_longitudinal_polar_phonon_meV": 68}, "ground_state": {"method": "r²SCAN", "program": "dft", "energy_above_hull_meV_per_atom": 31, "magnetic_order": "none"}, "notes_on_the_results": {"notes": ["ε∞ is 3.31 and ε₀ is 12.2, and 1/ε∞ − 1/ε₀, as a mean over directions, is 0.218. The longitudinal polar modes that screen most lie between 33 and 163 meV. One mean stands for them only roughly.", "Electrons, at Γ: the conductivity mass is 2.5, and α uses ⟨√m⟩² = 2.9. Summed over the polar modes, α is 5.24, and with a mean phonon of 69 meV the length √(ħ/2mω) is 4.4 Å. The polaron is bound by 391 meV, and its mass is 31. With the band's anisotropy, the coupling is taken to add to the polaron's mass as α = 6.84 would in a round band. By direction and band, the masses run from about 1.0 to 5.9 or more, so one mass stands for them only roughly. The polaron's mass counts as no value, since at so strong a coupling it rises steeply with any error in α, and the carrier may trap itself.", "Holes, at Γ: the conductivity mass is 2.2, and α uses ⟨√m⟩² = 2.5. Summed over the polar modes, α is 5.15, and with a mean phonon of 67 meV the length √(ħ/2mω) is 4.8 Å. The polaron is bound by 371 meV, and its mass is 15. With the band's anisotropy, the coupling is taken to add to the polaron's mass as α = 6.01 would in a round band. By direction and band, the masses run from about 1.1 to 5.7 or more, so one mass stands for them only roughly. The polaron's mass counts as no value, since at so strong a coupling it rises steeply with any error in α, and the carrier may trap itself."]}, "run_times": {"this_property": ["r²SCAN DFPT Γ-point phonons, permittivity and Born charges with their ground state (28 atoms, 32 k-points, further k-points of its own for the field's response): 58 s on 16 vCPUs (AMD EPYC).", "r²SCAN single point with band energies (28 atoms, 32 k-points, bands at 56 k-points): 9 s on 16 vCPUs (AMD EPYC).", "Together these used 18 vCPU-minutes."]}}